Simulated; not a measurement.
{"step": "Al–O + H₂ → Al–H + H–O", "site": "one of the stack's own Al–O bonds", "place": "2.7 Å into the amorphous Al₂O₃ from interface 1, the upper As-terminated (001) face of GaAs under Al₂O₃", "stack": "Al₂O₃ on As-terminated GaAs(001)", "model": "The clean cell has 242 atoms and is 11.3 × 11.3 Å in the plane. It repeats 19 Å of GaAs and 12 Å of amorphous Al₂O₃, with no vacuum. The cell is a periodic stack of 19 Å of GaAs(001), at its own r²SCAN lattice in the plane, and 12 Å of amorphous Al₂O₃, of about 3.1 g/cm³. The channel's two faces have 12 As–Al and 4 As–H bonds, and 4 As–As between their own atoms. The film has just enough oxygen to close every shell. The learned potentials NEP89 and PET-MAD melted the film and cooled it over about 110 ps, with restraints that kept the faces' chosen bonds, the layers and a small dipole, and kept it from crystallising. It was chosen from several such quenches for a clean gap and a weak field in the channel, in r²SCAN. r²SCAN made and undid 24 defects in it, to let it settle, and relaxed its atoms and its period. A real interface has many local structures, and this is only one model. Its faces' As was allowed to bond to the film's metal but not to O, which sets a large dipole. Eight As atoms there are threefold. In HSE06 the film's bands, and probably its defects' levels with them, lie 1.0 eV lower against the channel than on a cation-terminated (001) face, and the barrier for electrons is 0.4 eV in place of 1.4. Measured barriers are nearer the latter.", "method": "Plane-wave PAW DFT in our DFT code, with waves that fade out about a cutoff of 510 eV and end at 561, the one k-point (¼, ¼, ¼) and 0.01 eV of Gaussian smearing. A model of springs sketched routes for this step, with its possible partners and the sides from which they meet. PET-MAD and another learned potential followed those, and proposed 2 routes. The meta-GGA r²SCAN took a single point at each one's top, and relaxed the ends of each, with all atoms free in a fixed lattice. It ran a climbing-image nudged elastic band of five inner images on 1 of them. The screened hybrid HSE06 then relaxed that route's ends and band again. The values in the double range-separated hybrid HISS are single points on HSE06's structures. The values in r²SCAN+rVV10 and the GGA RPBE are single points on r²SCAN's structures. The periodic images of each stage's fitted dipole are removed by this study's own model of layered dielectrics. Every functional's start, top and end were solved with a search for lower electronic states. This is one step at one site of one model, and another mechanism can be lower. The energies have no vibrations, tunnelling or temperature.", "known_errors": "Against 10 measured activation energies of H₂'s reaction with dangling bonds and of the H's loss, with zero-point terms, HSE06 was 0.35 eV off on average (16% of their size). That missed our marks, but beat predicting no change between like cases. The others' mean misses were: HISS 0.36 eV (17%), r²SCAN 0.39 eV (18%). At the Si and Ge of a channel, its barriers counted from H₂ in the gas were on average 0.33 eV too low (21%), and its energies to free an H atom 0.48 eV too high (18%). Some of the measured barriers count from H₂ dissolved in the oxide, which could move that first error by 0.1 eV (6%) either way. Those are all in Si, SiGe, SiC or SiO₂, and no other material's, passivant's or step's energy was checked. In 162 cases drawn at random, a wider search from another seed found a top over 0.1 eV lower in r²SCAN for 11, by up to 1.05 eV (65% of its barrier). In 124 cases, VASP's r²SCAN barrier on the same structures differed by 0.01 eV on average (0.9%).", "notes": ["In HSE06 and r²SCAN no part of the molecule ends on the bond's own Al165."], "conventions": "The reaction energy is the end's less the start's. Each is this route's own local minimum, with the reactants or the products side by side, and their lowest form can lie well under it. Atoms keep their numbers in the clean stack, but for added ones and the site's own H, which follow those, and z runs across the layers. Each near atom is given in one periodic image, so a bond may cross the cell's edge. An IAO charge is an atom's charge in our DFT code's intrinsic atomic orbitals.", "bonds_in_HSE06": {"broken": ["Al144–O186", "Al165–O186", "Al180–O194", "O215–Al223", "H243–H244"], "formed": ["Al144–H243", "Al160–O186", "O186–H244"]}, "barrier_eV": {"HSE06": 0.93, "HISS": 0.99, "r²SCAN": 1.07, "r²SCAN+rVV10": 1.07, "RPBE": 1.16}, "reverse_barrier_eV": {"HSE06": 0.75, "HISS": 0.97, "r²SCAN": 0.8, "r²SCAN+rVV10": 0.77, "RPBE": 0.64}, "reaction_energy_eV": {"HSE06": 0.18, "HISS": 0.02, "r²SCAN": 0.27, "r²SCAN+rVV10": 0.3, "RPBE": 0.52}, "eV over the neutral site alone and H₂ in the gas": {"start": {"HSE06": 0.36, "HISS": 0.31, "r²SCAN": 0.31, "r²SCAN+rVV10": 0.21, "RPBE": 0.65}, "top": {"HSE06": 1.29, "HISS": 1.3, "r²SCAN": 1.38, "r²SCAN+rVV10": 1.28, "RPBE": 1.81}, "end": {"HSE06": 0.54, "HISS": 0.33, "r²SCAN": 0.58, "r²SCAN+rVV10": 0.51, "RPBE": 1.17}}, "agreement_of_the_functionals": {"spread_of_the_barrier": "0.23 eV, or 25% of HSE06's barrier", "all_give_the_reaction_energy_one_sign": true}, "paths": {"HSE06": {"distance_along_it_angstrom": [0.0, 1.11, 2.17, 3.69, 5.22, 6.43, 7.75], "uncorrected_energy_eV": [0.0, 0.14, 0.93, 0.82, 0.6, 0.39, 0.18], "lengths_angstrom": {"Al144–O186": [1.76, 1.76, 1.81, 1.86, 1.96, 2.44, 2.89], "Al144–H243": [3.28, 3.02, 2.79, 2.0, 1.76, 1.61, 1.58], "Al160–O186": [3.45, 3.35, 3.47, 3.17, 2.46, 1.94, 1.86], "Al165–O186": [2.03, 2.07, 2.52, 2.88, 3.31, 3.69, 4.16], "Al165–H243": [4.17, 3.75, 3.45, 3.37, 3.27, 2.98, 2.72], "Al180–O194": [2.09, 2.09, 2.09, 2.09, 2.1, 2.13, 2.74], "O186–H244": [2.53, 2.0, 1.11, 0.99, 0.99, 0.98, 0.97], "O215–Al223": [2.19, 2.22, 2.21, 2.21, 2.22, 2.25, 2.61], "H243–H244": [0.75, 0.75, 1.12, 1.81, 2.46, 2.62, 2.61]}}, "r²SCAN": {"distance_along_it_angstrom": [0.0, 1.1, 2.29, 3.36, 4.58, 5.83, 7.07], "uncorrected_energy_eV": [0.0, 0.19, 1.07, 0.83, 0.71, 0.38, 0.27], "lengths_angstrom": {"Al144–O186": [1.76, 1.76, 1.86, 1.93, 1.98, 2.61, 2.89], "Al144–H243": [3.26, 2.65, 1.87, 1.66, 1.62, 1.58, 1.58], "Al160–O186": [3.44, 3.27, 3.21, 3.13, 2.53, 1.9, 1.87], "Al165–O186": [2.04, 2.14, 2.51, 2.84, 3.23, 3.82, 4.17], "Al165–H243": [4.16, 3.71, 3.24, 3.3, 3.12, 2.88, 2.73], "Al180–O194": [2.12, 2.12, 2.13, 2.15, 2.12, 2.15, 2.77], "O186–H244": [2.5, 2.0, 1.2, 0.99, 1.0, 0.98, 0.97], "O215–Al223": [2.25, 2.26, 2.25, 2.27, 2.24, 2.29, 2.66], "H243–H244": [0.75, 0.75, 1.04, 1.9, 2.42, 2.55, 2.61]}}}, "hydrogen's_vibrations_in_r²SCAN": {"moving_atoms_with_all_others_held": ["H243", "H244"], "harmonic_modes_per_cm": {"start": [203, 369, 403, 456, 558, 4252], "top": ["937i", 624, 844, 1200, 1712, 1807], "end": [644, 690, 782, 998, 1902, 3478], "H₂ in the gas": [4437]}, "zero_point_energy_to_add_eV": {"barrier": {"H": -0.003, "D": -0.002}, "top_over_H₂_in_the_gas": {"H": 0.11, "D": 0.08}, "reverse_barrier": {"H": -0.143, "D": -0.101}, "reaction_energy": {"H": 0.14, "D": 0.099}}}, "rates": {"about": "Estimates as (kT/h) exp(−barrier/kT), with any zero-point term above, and with no entropy or tunnelling. They are for atoms that already lie as at that end, so the supply of a reactant isn't in them. A barrier under 0.15 eV has none, nor has a path with no top between its ends, or an end that is held or that lies over a dip. The isotope ratio is from the harmonic partition functions of the modes above. An error of 0.1 eV is a factor of 18 at 125 °C, and of 6 at 400 °C.", "forward at 125 °C": {"log10_per_second": {"HSE06": 1.2, "HISS": 0.4, "r²SCAN": -0.6, "r²SCAN+rVV10": -0.6, "RPBE": -1.7}, "spread_in_decades": 2.9, "rate_over_that_with_D_for_every_moving_H": 2.0}, "forward at 400 °C": {"log10_per_second": {"HSE06": 6.2, "HISS": 5.8, "r²SCAN": 5.2, "r²SCAN+rVV10": 5.2, "RPBE": 4.5}, "spread_in_decades": 1.7, "rate_over_that_with_D_for_every_moving_H": 2.0}, "reverse at 125 °C": {"log10_per_second": {"HSE06": 5.2, "HISS": 2.5, "r²SCAN": 4.6, "r²SCAN+rVV10": 5.0, "RPBE": 6.6}, "spread_in_decades": 4.1, "rate_over_that_with_D_for_every_moving_H": 3.8}, "reverse at 400 °C": {"log10_per_second": {"HSE06": 8.6, "HISS": 7.0, "r²SCAN": 8.2, "r²SCAN+rVV10": 8.5, "RPBE": 9.4}, "spread_in_decades": 2.4, "rate_over_that_with_D_for_every_moving_H": 2.4}}, "electrons_in_HSE06": {"gap of GaAs, eV": 1.25, "start": {"iao_charges": {"H243": -0.01, "H244": 0.03, "Al165": 1.31, "O186": -0.9}}, "top": {"iao_charges": {"H243": -0.26, "H244": 0.31, "Al165": 1.34, "O186": -0.81}}, "end": {"iao_charges": {"H243": -0.22, "H244": 0.4, "Al165": 1.36, "O186": -0.77}}}, "ends_in_HSE06": {"start": [{"atom": "H243", "bonds_angstrom": {"H244": 0.752}}, {"atom": "H244", "bonds_angstrom": {"H243": 0.752}}, {"atom": "Al165", "bonds_angstrom": {"O149": 1.786, "O170": 1.828, "O218": 1.838, "O129": 1.905, "O186": 2.029}}, {"atom": "O186", "bonds_angstrom": {"Al144": 1.755, "Al140": 1.799, "Al165": 2.029}, "bond_angles_degrees": [94.3, 120.3, 139.2]}], "end": [{"atom": "H243", "bonds_angstrom": {"Al144": 1.58}}, {"atom": "H244", "bonds_angstrom": {"O186": 0.969}}, {"atom": "Al165", "bonds_angstrom": {"O149": 1.768, "O129": 1.793, "O170": 1.797, "O218": 1.81}, "bond_angles_degrees": [87.5, 97.1, 102.7, 111.4, 128.1, 134.0]}, {"atom": "O186", "bonds_angstrom": {"H244": 0.969, "Al140": 1.832, "Al160": 1.86}, "bond_angles_degrees": [113.0, 116.3, 130.3]}]}, "near_atoms_in_HSE06_angstrom": {"start": {"H244": [-0.84, 0.17, -1.17], "O186": [0.61, 0.5, 0.87], "H243": [-1.42, -0.29, -1.3], "Al144": [-0.53, 1.82, 1.06], "O218": [-0.06, -1.9, 1.52], "Al192": [-1.41, -2.27, 0.46], "Al140": [2.24, 0.2, 0.16], "Al165": [0.07, -0.42, 2.6], "As104": [1.75, 0.53, -2.11], "O189": [-2.76, -0.95, 0.75], "O170": [-0.59, 1.26, 2.87], "Al230": [1.79, -2.23, 1.65], "As101": [-0.78, 2.82, -1.74], "O188": [-2.48, 1.96, 0.83], "O149": [1.8, -0.75, 2.89], "Ga96": [0.73, -1.43, -3.13], "O237": [0.46, 3.28, 1.32], "As103": [-0.73, -3.02, -1.76], "Al242": [-3.56, 0.6, 0.23], "O193": [3.6, 1.0, 1.16], "Ga93": [-2.15, 1.56, -3.37], "O129": [-1.12, -1.13, 3.9], "O239": [2.35, 2.08, 3.24], "Al160": [2.19, 3.34, 2.04], "As100": [-4.11, 0.6, -2.12], "Al123": [-0.28, 1.91, 4.5], "O187": [0.86, 0.76, 5.3], "O176": [3.8, 3.64, 1.36], "O109": [0.96, -2.26, 5.2], "Al223": [3.03, -4.53, 7.23], "O194": [2.83, 5.15, 7.71], "O215": [2.76, -4.14, 9.37], "Al180": [2.76, 5.22, 9.79]}, "top, those over 0.1 Å from the start": {"H244": [0.0, 0.0, 0.0], "O186": [0.69, 0.6, 0.64], "H243": [-0.89, -0.45, -0.5], "O218": [-0.06, -1.78, 1.56], "Al192": [-1.37, -1.92, 0.32], "Al140": [2.39, 0.24, 0.04], "Al165": [0.04, -0.49, 2.82], "As104": [1.81, 0.45, -2.21], "O189": [-2.83, -0.84, 0.84], "O129": [-1.17, -1.12, 4.0]}, "end, those over 0.1 Å from the start": {"H244": [1.32, 2.41, -0.33], "O186": [1.97, 2.12, 0.33], "H243": [-0.32, 0.5, 0.38], "Al144": [-0.77, 1.78, 1.18], "O218": [-0.02, -1.77, 1.46], "Al192": [-1.39, -2.18, 0.42], "Al140": [2.66, 0.46, -0.03], "Al165": [0.06, -0.6, 2.84], "As104": [1.64, 0.4, -2.14], "O170": [-0.52, 1.1, 2.89], "Al230": [1.85, -2.13, 1.48], "As101": [-0.84, 2.84, -1.83], "O188": [-2.58, 2.03, 0.86], "O149": [1.82, -0.68, 2.7], "Ga96": [0.68, -1.51, -3.21], "O237": [0.11, 3.27, 1.44], "O193": [3.86, 0.96, 1.26], "O129": [-1.13, -1.27, 4.0], "Al160": [2.17, 3.21, 1.82], "O176": [3.9, 3.63, 1.45], "O109": [1.08, -2.21, 5.15], "Al223": [3.06, -4.57, 7.06], "O194": [2.87, 5.13, 7.41], "O215": [2.75, -4.2, 9.63], "Al180": [2.74, 5.27, 10.14]}}, "other_routes_in_r²SCAN": ["Its end relaxed to quite another structure."], "run_times": ["r²SCAN relaxation in our DFT code (242 atoms): 146 s on 16 vCPUs (AMD EPYC).", "r²SCAN single point with a search for lower states in our DFT code, 4 runs (242 to 244 atoms): 100 to 259 s each on 32 vCPUs (AMD EPYC, Intel Xeon).", "sketches of the reaction's routes from a model of springs: 3 s on 2 vCPUs (Intel Xeon).", "searches for saddles and their ends with a learned potential, and not DFT (244 atoms): 27 s on one shared H100.", "r²SCAN single point in our DFT code, 2 runs (244 atoms): 64 to 69 s each on 16 vCPUs (AMD EPYC).", "r²SCAN relaxation of a reaction's end in our DFT code, 4 runs (244 atoms): 172 to 917 s each on 16 vCPUs (AMD EPYC, Intel Xeon, Intel Xeon 6975P-C).", "search of the reaction's routes with the learned potential PET-MAD (244 atoms): 787 s on 16 vCPUs (Intel Xeon).", "r²SCAN elastic band in our DFT code (244 atoms): 1,040 s on 32 vCPUs (Intel Xeon).", "HSE06 relaxation in our DFT code (242 atoms): 32 s on one H200.", "HSE06 single point with a search for lower states in our DFT code (242 atoms): 48 s on one H200.", "HSE06 relaxation of a reaction's end in our DFT code, 2 runs (244 atoms): 478 to 555 s each on 32 vCPUs (Intel Xeon).", "HSE06 elastic band in our DFT code (244 atoms): 185 s on one H100.", "HSE06 single point with a search for lower states in our DFT code, 3 runs (244 atoms): 46 to 47 s each on one H100.", "HISS single point with a search for lower states in our DFT code, 3 runs (244 atoms): 61 to 62 s each on one H100.", "HISS single point with a search for lower states in our DFT code (242 atoms): 74 s on one H200.", "RPBE single point with a search for lower states in our DFT code, 4 runs (242 to 244 atoms): 67 to 131 s each on 32 vCPUs (AMD EPYC, AMD EPYC 9755).", "r²SCAN+rVV10 single point with a search for lower states in our DFT code, 4 runs (242 to 244 atoms): 95 to 145 s each on 32 vCPUs (AMD EPYC).", "r²SCAN displacements of hydrogen in our DFT code, 3 runs (244 atoms): 784 to 891 s each on 16 vCPUs (AMD EPYC 9755)."]}